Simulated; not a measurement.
{"formula": "NH4V(NH3)O(PO4)", "space_group": "P2_1", "property": "lattice thermal conductivity", "of": {"temperature_K": 600}, "method": {"name": "the phonons' Boltzmann equation with three-phonon, four-phonon and isotope scattering but none by spins, and wave-like tunnelling between branches, on forces from r²SCAN+U+rVV10", "program": "The DFT code, phono3py 4.13 and FourPhonon 1.3, with our own scripts for the force constants", "known_error": "In our tests near 300 K, some in PBEsol, crystals that were too anharmonic for this method or had imaginary modes came out at 0.3 to 4 times the measured value."}, "notes": ["The forces are those of the ferromagnetic state that was calculated, at 0 K. Heat that the spins carry is left out, and so is their scattering of phonons. That scattering would lower the lattice's part, above all where the spins are disordered. In our test at 300 K, MnF₂, MnO and MnTe, and NiO and Fe₂O₃ with a U, came out at 0.7 to 1.4 times their measured conductivities, but Cr₂O₃ at 3.4 times.", "An element's sites are numbered in the order in which the structure lists them.", "Wavevectors q are in the reciprocal axes of the conventional cell.", "The remaining notes are on the crystal's structure and ground state.", "r²SCAN+U+rVV10 can choose the wrong magnetic order, or give one to a crystal that really has none.", "A U can give moments to a compound with one d electron that really has none, as it does the metal SrVO₃, and VO₂, whose ions really pair."], "caution": "Some of these results are doubtful; see the notes after them.", "structure": {"cell": {"a": 6.727, "b": 4.869, "c": 8.317, "beta": 90.19}, "sites": [["V", "2a", 0.1472, 0, 0.3364], ["P", "2a", 0.1293, 0.0453, 0.7242], ["O", "2a", 0.0323, 0.7182, 0.1894], ["O", "2a", 0.0782, 0.7394, 0.7258], ["O", "2a", 0.1214, 0.1679, 0.5499], ["O", "2a", 0.3282, 0.1426, 0.245], ["O", "2a", 0.3334, 0.0849, 0.7991], ["N", "2a", 0.3333, 0.5652, 0.9837], ["N", "2a", 0.3351, 0.6898, 0.4396], ["H", "2a", 0.2052, 0.5927, 0.0502], ["H", "2a", 0.2608, 0.5191, 0.4774], ["H", "2a", 0.3479, 0.7272, 0.9057], ["H", "2a", 0.3243, 0.3865, 0.9163], ["H", "2a", 0.437, 0.6328, 0.3546], ["H", "2a", 0.4134, 0.7566, 0.5371], ["H", "2a", 0.4522, 0.5568, 0.0611]], "relaxed_in": "r²SCAN+U+rVV10 (U = 1 eV on V)", "starting_structure": "a measured one from the Crystallography Open Database"}, "values": {"conductivity_W_per_m_K": null}, "ground_state": {"method": "r²SCAN+U+rVV10", "program": "dft", "energy_above_hull_meV_per_atom": 0, "magnetic_order": "ferromagnetic", "kind_of_order_is_decided_in_this_method": false}, "notes_on_the_results": {"notes": ["The conductivity isn't settled, since the calculation gives its phonons a mean width of 42.6% of their frequencies, counting none as over 100%, which is too wide for the method, whose limit is 8%. That width may be the method's error, since the crystal has stiff bonds, with phonons up to 3502 cm⁻¹, and where such bonds swing, as in a molecular ion, this method can overstate four-phonon scattering. Without four-phonon scattering, whose calculated rates are unsure once they are so high, the mean width would be 5.7%. The fitted force constants give no imaginary phonon.", "Much of the heat would pass by tunnelling between modes, which this method overestimates in a crystal of weakly bound layers, chains or molecules. The solution itself came to 1.98 W/(m K), as a mean over directions. That and the figures below may be far off, and count as no values. In our tests, crystals that were too anharmonic mostly came out at 0.4 to 0.9 times their measured conductivities, but CuI at 4 times. The force constants were fitted to the forces in 142 randomly displaced supercells, with Born charges found by perturbation theory with PBEsol+U, on the crystal as relaxed in that, with a U of 2.4 eV on V.", "By direction, the solution came to 1.97 W/(m K) along a, 1.97 along b and 2.00 along c, and its principal values are 1.89, 1.97 and 2.09. The lowest lies 41° from a. The lowest isn't settled, since much of it is tunnelling between modes, which this method overestimates across weakly bound layers or chains. The middle principal value, 1.97, may be too high, since 81% of it is tunnelling between modes, which this method overestimates across weakly bound chains or molecules.", "The heat capacity is 3.26 MJ/(m³ K). In displacements as large as classical thermal motion's, the cubic forces are 22% of the harmonic ones. The strongest bonds set that figure, which says little of a loosely held atom. Over all the modes, most of which carry little heat, the phonons' widths are on average 42.6% of their frequencies, and would be 5.7% without four-phonon scattering. Four-phonon collisions make 48% of the scattering of those that carry the heat.", "Half of the heat is carried by phonons below 50 cm⁻¹, and nine tenths below 989, in a spectrum that reaches 3502 and whose widest gap runs from 1778 to 3109. Half is carried by free paths of over 3.9 nm, in modes that hold 0.40% of the heat capacity. Half is carried by phonons that are faster than 2.5 km/s, and half by those that live longer than 1.3 ps. These medians follow whichever modes still carry the heat, so more scattering can raise them.", "By frequency, in steps of 200 cm⁻¹ from zero, the shares of the heat are 84, 2, 2, 0, 1 and 9%, with 1% above 1200. By branch, counted from the lowest at each wavevector, the first 6 carry 27, 26, 22, 4, 2 and 0%, and the other 90 together 19%.", "These are the 8 modes with the largest shares of the heat on this mesh of 175 wavevectors, each with its number of equivalent wavevectors, its frequency, speed and lifetime, and their joint share: branch 3 at q = (1/5, 0, 0), ×2, 50 cm⁻¹, 4.4 km/s, 3.4 ps, 8.2%; branch 3 at q = (0, 0, 1/5), ×2, 38 cm⁻¹, 4.4 km/s, 2.2 ps, 3.9%; branch 2 at q = (0, 1/7, 1/5), ×4, 43 cm⁻¹, 3.5 km/s, 1.5 ps, 3.5%; branch 2 at q = (0, 1/7, 0), ×2, 38 cm⁻¹, 3.8 km/s, 2.0 ps, 3.5%; branch 1 at q = (0, 0, 1/5), ×2, 21 cm⁻¹, 2.9 km/s, 4.3 ps, 3.2%; branch 3 at q = (0, 1/7, 0), ×2, 59 cm⁻¹, 5.0 km/s, 1.0 ps, 3.1%; branch 1 at q = (1/5, 0, 0), ×2, 31 cm⁻¹, 2.9 km/s, 2.7 ps, 2.9%; branch 2 at q = (1/5, 0, 0), ×2, 34 cm⁻¹, 3.3 km/s, 2.1 ps, 2.8%. The modes nearest Γ also stand for the longer waves that the mesh misses, so their shares, and those of the lowest frequencies, depend on the mesh. The four-phonon rates are sampled at random, so the lifetime and share of a mode that is scattered mostly that way can be far off.", "It would be 21% higher without four-phonon scattering, the same with one isotope of each element, and the same by relaxation times. Tunnelling between modes gives 85% of it, or 1.7 W/(m K), which is left out of the shares of the heat above. Our own correction for the longest sound waves, which phono3py's mesh samples poorly, gives 3% of the conductivity. In grains of 100 nm, whose walls scatter every phonon, it is 1.96 W/(m K), or 99% as much. That includes 1.7 W/(m K) of tunnelling, which was calculated again with the walls' scattering added to the modes' widths. Of the heat in those grains, tunnelling aside, half is carried below 50 cm⁻¹ and nine tenths below 1011, and the lowest three branches carry 73%. Tunnelling isn't calculated again for the mean values without four-phonon scattering and with one isotope of each element, but is held at 1.7 W/(m K).", "By the fitted force constants, the lowest optical mode at Γ is 75 cm⁻¹, with 61% of its kinetic energy on O (30% on O4 and 10% on O2), 17% on V and 14% on P; and the lowest mode of the waves that double the cell, at q = (0, 0, 1/2), is 40 cm⁻¹, moving the atoms mostly along b, with 44% of its kinetic energy on O (10% on O4), 28% on V and 17% on P. Under 40 cm⁻¹ the fit can be off by tens of cm⁻¹, and can hide a weak instability. A mode can be low because its atoms are heavy, so these shares needn't show which atom is held most loosely.", "At 600 K its phonons are strongly damped. Heat then also shifts their frequencies, which is left out, and can change the value by a third or more. The widths and the four-phonon share may be too high, and the conductivity too low, since the crystal has stiff bonds, with phonons up to 3502 cm⁻¹, and where such bonds swing, as in a molecular ion, this method can overstate four-phonon scattering. Hydrogen's zero-point motion is large, and its effect on the force constants is left out. In our test, r²SCAN gave LiH 1.5 times its measured conductivity, and NaH 3 times a pressed pellet's.", "A separate calculation of its harmonic spectrum, by frozen waves, found no imaginary mode at its own wavevectors.", "The remaining notes are on the crystal's structure and ground state.", "The magnetic order is undecided, since the lowest states are too close to rank with confidence."]}, "run_times": {"this_property": ["Drawing of randomly displaced supercells: 8 s on 4 vCPUs (AMD EPYC).", "r²SCAN+U+rVV10 single point, 146 runs (spin-polarised): from 9 s (96 atoms, 4 k-points) to 54 s (160 atoms, 2×2×2 k-mesh) on 16 vCPUs, summing to 55 min.", "PBEsol+U single point, 2 runs (32 atoms, 36 k-points, spin-polarised): 25 s each on 4 vCPUs (AMD EPYC).", "PBEsol+U search for the lowest filling of the orbitals (32 atoms, 12 k-points, spin-polarised, light settings): 14 s on 4 vCPUs (AMD EPYC).", "PBEsol+U relaxation, 2 runs (32 atoms, spin-polarised): 25 s (36 k-points, 9 steps) and 33 s (144 k-points, 2 steps) on 16 vCPUs (AMD EPYC).", "PBEsol+U single point with band energies, 3 runs (32 atoms, 144 k-points, spin-polarised): from 24 s (bands at 8 k-points) to 45 s (bands at 87 k-points) on 16 vCPUs (AMD EPYC), summing to 97 s.", "PBEsol+U DFPT permittivity and Born charges with their ground state (32 atoms, 60 k-points, further k-points of its own for the field's response, spin-polarised): 45 s on 16 vCPUs (AMD EPYC).", "phono3py and FourPhonon, phonon Boltzmann transport with three-phonon scattering and randomly sampled four-phonon processes, after a fit of force constants to given forces (32 atoms, 175 three-phonon q-points): 29 min on 32 vCPUs (AMD EPYC).", "Together these used 31 vCPU-hours."]}}